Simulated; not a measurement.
{"formula": "VFe2Ir5", "space_group": "Fmm2", "property": "a calculation that gave no result", "of": {"calculation": "magnetocrystalline anisotropy", "settings": {"functional": "r2SCAN", "self-consistent": false}}, "method": {"name": "magnetocrystalline anisotropy, for the crystal as relaxed in r²SCAN", "program": "dft"}, "notes": ["The remaining notes are on the crystal's structure and ground state.", "r²SCAN puts the magnetic metals Cr, Fe and Co too low in energy beside many of their compounds, so one that has been made can seem unstable, most of all where that element is among its competing phases.", "r²SCAN can give a metal moments that are too large, or that the real one lacks, and can choose the wrong order."], "structure": {"cell": {"a": 5.444, "b": 8.584, "c": 9.286}, "sites": [["V", "4a", 0, 0, 0], ["Fe", "8c", 0, 0.2471, 0.3278], ["Ir", "4a", 0, 0, 0.4992], ["Ir", "8b", 0.25, 0.25, 0.0783], ["Ir", "8d", 0.249, 0, 0.757]], "relaxed_in": "r²SCAN", "starting_structure": "a calculated one from the Alexandria database"}, "ground_state": {"method": "r²SCAN", "program": "dft", "energy_above_hull_meV_per_atom": 107, "magnetic_order": "antiferromagnetic"}, "notes_on_the_results": {"notes": ["The anisotropy is not settled, since spin–orbit coupling cants the spins or mixes the levels too strongly for second variation to hold. Second variation gives K = 7.45 MJ/m³, which isn't given as a value. Spin–orbit coupling is added to the collinear state by second variation. In r²SCAN the spin moments within atomic spheres are V ±0.49, Fe ±3.06, Ir1 ±0.06, Ir3 ±0.08 μB. The magnetic atoms are taken to be those of Fe. The finest k-mesh has 1,728 points, with 124 empty bands and a smearing of 0.1 eV."]}, "run_times": {"this_calculation": ["r²SCAN single point with force-theorem magnetic anisotropy, 2 runs (16 atoms, 216 k-points, spin-polarised): 1.9 min and 8.0 min (1,728-point k-mesh for the non-self-consistent bands) on 16 vCPUs (AMD EPYC).", "pymatgen, Ewald sums of magnetic dipoles: 1 s on 4 vCPUs (AMD EPYC).", "Together these used 2.7 vCPU-hours."]}}